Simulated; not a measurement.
{"subject": "Segregation of W to the coincidence interface of Mo(001) with TiN(001)", "series": ["Guests at the coincidence interface of Mo(001) with TiN(001), in which the guest changes", "W at the interfaces of Mo (bcc), in which the other material or the faces that meet changes"], "method": "Plane-wave PAW r²SCAN, at a cutoff of 510 eV, with no spin–orbit coupling, zero-point energy or entropy. The periodic cell has 146 sites and one guest for every 0.79 nm² of the interface, 8.9 Å from its images. Its size is fixed, and its second interface, whose atoms are held, is 15.0 Å away across the Mo. The learned potential PET-MAD proposed forms at the interface from 28 starts. r²SCAN relaxed 13 of those forms, mostly the likeliest to be lowest. The perfect crystal, in a cell of 128 sites, was searched likewise. The starts had the guest both on sites and in holes, and an atom that it replaces goes to the perfect crystal. The interface has more symmetry than the whole cell, so some of the forms that were relaxed may be near copies. Only the lowest of any that match is listed. A guest beside a vacancy wasn't tried, and a large one may lie lower there. Nor was it tried on the sites of the TiN or inside that, where it may lie lower. Relaxations ran to 0.015 eV/Å, looser than the program's default, on 5 k-points with a Gaussian smearing of 0.25 eV. Each energy is a single point on 33 k-points, at a smearing of 0.15 eV, with a search for lower electronic states, extrapolated to no smearing. In those the program solves a few k-points and interpolates to the rest, which isn't its default, and the search's trials take a coarser mesh. The other cells' meshes are about as dense. The other methods are such single points on r²SCAN's lowest structures, scaled to their own volume of Mo: PBEsol (480 eV, lengths × 0.9932) and RPBE (480 eV, lengths × 1.008). Neighbours are an element's atoms up to 1.25 times as far as its nearest. A segregation energy is a form's energy less that of the guest's lowest form in the perfect crystal, so a negative one means that the interface binds it. Whether the guest would dissolve or precipitate isn't tested.", "known_errors": "In our tests on 6 cases at interfaces, twice the area moved the lowest segregation energy by 0.04 eV on average (8% of the mean size, and at most 0.11 eV), and the change in the work of separation by 0.07 eV on average (8% of the mean size, and at most 0.18 eV). Harder searches on other potentials found a form over 0.05 eV lower, in the bulk or at the interface, in none of 20 random cases, and on the faces in 4 of 20. None of those tests had a compound wire or SiO2. ", "lab_check": "Too few measurements could be compared to pass or fail our segregation energies at interfaces. Against the only one, a loosely measured enthalpy at Al's interface with Al₂O₃, r²SCAN bound the guest too weakly, by 57% of the measured size.", "clean_interface": {"method": "r²SCAN", "surface_cells_of_wire_and_partner": [8, 9], "angle_between_their_shortest_lattice_vectors_deg": 45.0, "wire_strain_percent": 0, "partner_principal_strains_percent": [-0.7, -0.7], "wire_thickness_A": 15.0, "partner_thickness_A": 8.7, "wire_atoms_in_a_full_layer": 8, "wire_atoms_added_at_the_interface": 2, "wires_outer_layers": [{"atoms": 10, "spacing_from_the_partners_first_layer_A": 2.23}], "pairs_across_the_interface": {"Mo-N": {"shortest_A": 2.03, "within_2.7_A": {"pairs_per_nm2": 11.3, "mean_A": 2.19}}, "Mo-Ti": {"shortest_A": 2.56, "within_3.77_A": {"pairs_per_nm2": 46.6, "mean_A": 3.04}}}, "work_of_separation_J_m2": 2.38, "parted_face": "The faces keep the interface's own arrangement or number of atoms, so they aren't both perfect.", "work_of_adhesion_against_a_perfect_face_J_m2": 2.26, "work_of_parting_one_layer_within_the_wire_J_m2": 4.89, "found_by": "learned potentials' searches over translations and the number of the wire's atoms, with the lowest forms relaxed in r²SCAN. The orientation and termination were chosen, and the interface was kept sharp."}, "in_the_perfect_crystal": [{"form": "in place of Mo", "r²SCAN": {"site_without_the_guest": {"neighbours": "14 Mo at a mean 2.91 Å", "Voronoi_volume_A3": 15.6}, "guest_to_neighbours_A": {"Mo": [2.73, 2.73, 2.73, 2.73, 2.73, 2.73, 2.73, 2.73, 3.15, 3.15, 3.15, 3.15, 3.15, 3.15]}, "guest_Voronoi_volume_A3": 15.7, "largest_move_of_the_host_A": 0.0, "guest_Bader_charge_e": -0.18, "guest_Hirshfeld_moment_muB": 0.0}, "PBEsol": {"guest_Hirshfeld_moment_muB": 0.0}, "RPBE": {"guest_Hirshfeld_moment_muB": 0.0}}], "at_the_interface": [{"form": "in place of Mo, 3.1 Å from the plane", "r²SCAN": {"site_without_the_guest": {"neighbours": "11 Mo at a mean 2.83 Å", "Voronoi_volume_A3": 15.9}, "guest_to_neighbours_A": {"Mo": [2.54, 2.59, 2.69, 2.69, 2.72, 2.8, 2.91, 2.91, 3.06, 3.12, 3.12]}, "guest_Voronoi_volume_A3": 15.9, "largest_move_of_the_host_A": 0.03, "guest_Bader_charge_e": -0.15, "guest_Hirshfeld_moment_muB": 0.0, "segregation_energy_eV": 0.15}, "PBEsol": {"guest_Hirshfeld_moment_muB": 0.0}, "RPBE": {"guest_Hirshfeld_moment_muB": 0.0}}, {"form": "in place of Mo, 2.9 Å from the plane", "r²SCAN": {"site_without_the_guest": {"neighbours": "12 Mo at a mean 2.91 Å", "Voronoi_volume_A3": 16.5}, "guest_to_neighbours_A": {"Mo": [2.63, 2.64, 2.67, 2.67, 2.72, 2.72, 2.85, 3.18, 3.19, 3.19, 3.25, 3.25]}, "guest_Voronoi_volume_A3": 16.6, "largest_move_of_the_host_A": 0.02, "guest_Bader_charge_e": -0.12, "guest_Hirshfeld_moment_muB": 0.0, "segregation_energy_eV": 0.16}}, {"form": "in place of Mo, 0.8 Å from the plane (the tightest site)", "r²SCAN": {"site_without_the_guest": {"neighbours": "1 N at a mean 2.03 Å and 4 Mo at a mean 2.58 Å", "Voronoi_volume_A3": 15.1}, "guest_to_neighbours_A": {"N": [2.02], "Mo": [2.53, 2.6, 2.61, 2.61, 3.14]}, "guest_Voronoi_volume_A3": 15.1, "largest_move_of_the_host_A": 0.04, "guest_Bader_charge_e": -0.02, "guest_Hirshfeld_moment_muB": 0.0, "segregation_energy_eV": 0.21}}, {"form": "in place of Mo, 1.3 Å from the plane (the roomiest site)", "r²SCAN": {"site_without_the_guest": {"neighbours": "1 N at a mean 2.35 Å, 9 Mo at a mean 3.00 Å and 4 Ti at a mean 3.19 Å", "Voronoi_volume_A3": 17.7}, "guest_to_neighbours_A": {"N": [2.33], "Mo": [2.74, 2.74, 2.75, 2.75, 3.17, 3.17, 3.18, 3.18, 3.37], "Ti": [3.17, 3.17, 3.18, 3.18]}, "guest_Voronoi_volume_A3": 17.6, "largest_move_of_the_host_A": 0.01, "guest_Bader_charge_e": 0.23, "guest_Hirshfeld_moment_muB": 0.0, "segregation_energy_eV": 0.24}}], "lowest_form": {"segregation_energy_eV": {"r²SCAN": 0.15, "PBEsol": 0.16, "RPBE": 0.15}, "agreement": "The methods agree on the sign. In r²SCAN, PBEsol and RPBE the guest prefers the bulk. They span 0.01 eV, or 6% of the largest."}, "cohesion": {"method": "The cell is parted between its two materials by 13 Å of vacuum, with a dipole correction, and relaxed. The change in the work of separation is the guest's energy on the faces less that in its lowest form at the interface (Rice and Wang's measure), so a positive one strengthens it and a negative one embrittles it. This is ideal brittle parting, with no plasticity, and it matters only as far as the guest gathers there. r²SCAN relaxed 6 of the potential's forms on the faces. Some places that would also draw an added Mo atom out of the perfect crystal aren't counted for an added guest. The two materials stay joined at the cell's second interface.", "lab_check": "This sort missed its lab check, of the sign of a guest's effect on adhesion. With the guest in the lowest form that counted on either face, r²SCAN (in some cases r²SCAN+rVV10) had the right sign in 12 of 13 cases where it lowers a measured adhesion, and in 6 of 11 where it raises one (3 of 11 before we found values on oxides' faces unsound, and stopped counting them). With the guest kept on the wire's face those were 9 of 13 and 9 of 11. Most of the measurements are loose, and a bare face can be far more reactive than a real one.", "with_the_guest_on_the_face_of_the_wire": {"form": "in place of Mo, 2.9 Å beneath the outermost plane of the face of Mo", "r²SCAN": {"site_without_the_guest": {"neighbours": "14 Mo at a mean 2.87 Å", "Voronoi_volume_A3": 14.9}, "guest_to_neighbours_A": {"Mo": [2.62, 2.62, 2.7, 2.7, 2.71, 2.71, 2.72, 2.72, 2.92, 3.12, 3.16, 3.17, 3.17, 3.17]}, "guest_Voronoi_volume_A3": 15.0, "largest_move_of_the_host_A": 0.02, "guest_Bader_charge_e": -0.01, "guest_Hirshfeld_moment_muB": 0.0, "change_in_work_function_eV": -0.01, "segregation_energy_eV": 0.02}, "PBEsol": {"guest_Hirshfeld_moment_muB": 0.0}, "RPBE": {"guest_Hirshfeld_moment_muB": 0.0}, "change_in_work_of_separation_eV_per_guest": {"r²SCAN": -0.14, "PBEsol": -0.14, "RPBE": -0.13}, "at_this_coverage": {"r²SCAN": {"J_m2": -0.03, "percent_of_the_clean_work": -1.2}}, "agreement": "The methods agree on the sign. In r²SCAN, PBEsol and RPBE it lowers the work of separation of the interface. They span 0.01 eV, or 7% of the largest."}, "with_the_guest_on_the_face_of_the_other_material": {"form": "added, 1.7 Å beyond the outermost plane of the face of TiN", "r²SCAN": {"guest_to_neighbours_A": {"N": [1.91]}, "largest_move_of_the_host_A": 0.16, "guest_Bader_charge_e": -0.23, "guest_Hirshfeld_moment_muB": 1.02, "change_in_work_function_eV": 0.01, "segregation_energy_eV": 5.07}, "PBEsol": {"guest_Hirshfeld_moment_muB": 0.0}, "RPBE": {"guest_Hirshfeld_moment_muB": 0.07}, "change_in_work_of_separation_eV_per_guest": {"r²SCAN": 4.91, "PBEsol": 5.1, "RPBE": 4.78}, "at_this_coverage": {"r²SCAN": {"J_m2": 0.99, "percent_of_the_clean_work": 41.6}}, "agreement": "The methods agree on the sign. In r²SCAN, PBEsol and RPBE it raises the work of this parting, which isn't the easiest. They span 0.32 eV, or 6% of the largest."}}, "structure": {"about": "The lowest form at the interface, relaxed in r²SCAN, in Å, from the guest outwards. The interface is normal to z.", "cell": [[6.301, 6.301, 0.0], [-6.301, 6.301, 0.0], [-0.391, -0.391, 23.641]], "atoms": "W 0.00 0.00 0.00; Mo -0.79 -0.79 2.28; Mo 1.46 1.46 -1.56; Mo -1.73 1.46 -1.46; Mo 1.46 -1.73 -1.46; Mo 1.45 1.44 1.80; Mo -1.69 -1.69 -1.46; Mo 0.01 2.91 0.00; Mo 2.91 0.01 0.00; Mo -0.13 -0.13 -3.06; Mo -2.04 1.45 1.87; Mo 1.45 -2.04 1.86; Mo -3.18 -0.22 0.13; Mo -0.21 -3.18 0.13; Mo 2.91 2.91 0.00; Mo 3.04 -0.13 -3.07; Mo -0.13 3.04 -3.07; Mo -2.63 -2.62 2.27; Mo -0.77 3.69 2.26; Mo 3.69 -0.78 2.26; N -0.65 -0.65 4.30; Mo -3.17 3.13 0.13; Mo -0.12 -3.27 -3.04; Mo -3.27 -0.12 -3.04; Ti 1.45 -0.60 4.24; Ti -0.59 1.45 4.24; N 1.45 1.45 4.15; Mo 1.46 1.46 -4.63; Mo 1.46 4.65 -1.46; Mo 4.65 1.46 -1.46; Mo -1.70 1.46 -4.60; Mo -1.69 4.61 -1.45; Mo 1.46 -1.70 -4.60; N -2.73 1.45 4.10; N 1.45 -2.74 4.10; Ti -0.59 -2.81 4.27; Ti -2.80 -0.59 4.27; Mo -1.70 -1.70 -4.61; Mo -4.83 1.47 1.24; Mo 1.46 -4.85 -1.49; Mo 3.04 3.04 -3.08; Mo -4.84 -1.32 1.90; Mo -1.33 -4.84 1.89; Mo -3.27 3.03 -3.04; N -0.65 3.55 4.28; N 3.55 -0.65 4.28; Ti 1.45 3.49 4.25; Ti 3.50 1.45 4.25; N -2.75 -2.75 4.29; Mo -0.21 6.09 0.14; Mo -0.12 -0.12 -6.17; Ti -2.81 3.49 4.26; Ti -4.85 1.45 3.81; N -0.66 -4.85 4.08; N -4.85 -0.66 4.09; Ti -0.64 -0.64 6.33; N -0.66 1.45 6.35; N 1.45 -0.66 6.35; Mo 4.62 1.46 -4.61; Mo 1.46 4.62 -4.61; Ti 1.45 1.45 6.39; Mo -1.69 4.61 -4.61; Mo -4.85 1.46 -4.60; Mo 6.18 -0.12 -3.05; Mo 3.04 -0.12 -6.21; Mo -0.12 3.04 -6.21; N -0.65 -2.74 6.33; N -2.74 -0.65 6.33; Mo -3.28 -0.12 -6.21; Mo -0.12 -3.28 -6.21; Ti -2.77 1.46 6.33; Ti 1.45 -2.78 6.33; Ti -0.59 5.71 4.26; Ti -0.64 3.55 6.31; Ti 3.55 -0.65 6.31; N 3.57 1.45 6.34; N 1.45 3.57 6.34; Ti -2.75 -2.75 6.33; Mo 3.03 3.03 -6.22; Mo -3.27 3.03 -6.21; N -2.74 3.56 6.33; Ti -4.84 -0.62 6.31; Ti -0.62 -4.85 6.31; Mo 1.47 1.47 -7.75; Mo -1.71 1.46 -7.75; Mo 1.46 -1.71 -7.75; N -4.85 1.45 6.29; Mo -1.71 -1.71 -7.76; N -0.65 5.65 6.30; N -0.64 -0.64 8.49; Ti -0.65 1.44 8.51; Ti 1.44 -0.65 8.51; N 1.45 1.45 8.45; Mo -0.12 6.18 -6.23; Ti -2.72 -0.65 8.46; Ti -0.64 -2.72 8.46; N -2.75 1.45 8.44; N 1.46 -2.75 8.44; Mo 4.62 1.45 -7.77; Mo 1.45 4.62 -7.77; Mo 4.61 -1.69 -7.76; N -0.65 3.54 8.47; N 3.54 -0.65 8.47; Mo -0.13 -0.13 -9.20; Mo -4.85 1.45 -7.77; Ti 3.57 1.43 8.46; Ti 1.43 3.57 8.46; N -2.75 -2.75 8.45; Ti -2.73 3.57 8.44; N -0.64 -4.84 8.44; N -4.84 -0.64 8.44; Mo -0.12 3.05 -9.35; Mo 3.05 -0.12 -9.35; Ti -4.86 1.44 8.46; Mo -0.12 -3.29 -9.39; Mo -3.29 -0.12 -9.39; Ti -0.65 5.65 8.45; Mo 3.03 3.03 -9.39; Mo -3.28 3.02 -9.38; Ti -0.64 -0.64 10.62; Ti 1.52 1.52 10.49; N -0.66 1.42 10.73; N 1.43 -0.66 10.73; Mo 1.27 1.27 -10.80; Ti -2.80 1.50 10.51; Ti 1.50 -2.80 10.51; N -2.73 -0.67 10.62; N -0.67 -2.73 10.62; Mo -1.47 1.35 -10.82; Mo 1.35 -1.47 -10.82; Mo -1.54 -1.54 -10.87; Ti -0.64 3.51 10.61; Ti 3.51 -0.64 10.61; Ti -2.79 -2.79 10.52; Mo 6.18 -0.12 -9.43; N 3.59 1.44 10.61; N 1.44 3.59 10.61; N 3.58 -2.72 10.60; Ti -0.63 -4.83 10.53; Ti -4.83 -0.63 10.53; N 1.44 -4.86 10.62; Mo 1.50 4.50 -10.88; Mo 4.50 1.50 -10.88; N 5.67 -0.64 10.41; Mo -1.80 4.50 -10.88; Mo 1.51 -4.79 -10.87"}, "run_times": ["relaxations with the learned potential PET-MAD, which propose the guest's sites, 3 runs (128 to 146 atoms): 91 to 237 s each on 16 vCPUs (AMD EPYC, Intel Xeon).", "r²SCAN relaxation, 19 runs (128 to 146 atoms): 151 to 1,376 s each on 8 vCPUs (AMD EPYC, Intel Xeon).", "r²SCAN single point, with a search for lower electronic states, in the DFT code, 17 runs (128 to 147 atoms): 31 to 105 s each on one H200.", "PBEsol stresses of the perfect crystal, for its lattice, in the DFT code (1 atoms): 5 s on 16 vCPUs (AMD EPYC).", "PBEsol single point, with a search for lower electronic states, in the DFT code, 2 runs (128 atoms): 269 to 322 s each on 16 vCPUs (AMD EPYC).", "RPBE stresses of the perfect crystal, for its lattice, in the DFT code (1 atoms): 4 s on 16 vCPUs (AMD EPYC).", "RPBE single point, with a search for lower electronic states, in the DFT code, 2 runs (128 atoms): 164 to 328 s each on 16 vCPUs (AMD EPYC).", "PBEsol single point, with a search for lower electronic states, in the DFT code, 4 runs (146 to 147 atoms): 25 to 46 s each on one H200.", "PBEsol single point, with a search for lower electronic states, in the DFT code, 2 runs (146 atoms): 28 to 34 s each on one H100.", "RPBE single point, with a search for lower electronic states, in the DFT code, 6 runs (146 to 147 atoms): 24 to 48 s each on one H200.", "r²SCAN relaxation, 9 runs (146 to 147 atoms): 16 to 53 s each on one H200."]}